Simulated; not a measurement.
{"formula": "Mg6Ge2Si", "space_group": "Immm", "property": "relaxed structure and formation energy", "method": {"name": "r²SCAN", "program": "dft", "known_error": "On alloys and other crystals with few anions or none in our tests, it missed measured formation enthalpies by 0.05 eV per atom and volumes by 1.5% on average. Its competing phases and elements may have used one too. Put on one zero, their energies agreed within 0.13 meV per atom in nine of ten, but about one magnetic run in fifty ended in another state."}, "notes": ["A learned potential took the relaxation's first steps, and DFT finished it. No distortion of lower symmetry was looked for, except any that an order of spins or orbitals brings, so the crystal may be unstable against one.", "The hull is built from a list of measured and predicted phases of these elements, in the same method. Most of those were relaxed by a learned potential and then loosely by DFT, which in a few left the potential's cell as it was.", "A label such as Mg1 counts that element's sites, in the structure's order.", "The formation energy is relative to hcp Mg, diamond Ge and diamond Si.", "Our list of phases has no other structure of this formula, so none was compared.", "The relaxed crystal is itself among the listed phases, one from the Materials Project."], "caution": "Some of these results are doubtful; see the notes after them.", "structure": {"cell": {"a": 4.495, "b": 6.357, "c": 13.485}, "sites": [["Mg", "4g", 0, 0.2509, 0], ["Mg", "8l", 0, 0.2495, 0.3338], ["Ge", "4i", 0, 0, 0.1667], ["Si", "2c", 0.5, 0.5, 0]], "relaxed_in": "r²SCAN", "before_relaxation": {"source": "a calculated one from the Materials Project", "space_group": "Immm", "cell": {"a": 4.493, "b": 6.352, "c": 13.476}, "sites": [["Mg", "4g", 0, 0.2513, 0], ["Mg", "8l", 0, 0.2496, 0.3337], ["Ge", "4i", 0, 0, 0.1666], ["Si", "2c", 0.5, 0.5, 0]]}}, "values": {"formation_energy_eV_per_atom": -0.303, "energy_above_hull_meV_per_atom": 0, "cohesive_energy_eV_per_atom": 2.82, "band_gap_eV": 0.43, "gap_is_direct": false, "least_direct_gap_eV": 0.69, "density_g_per_cm3": 2.75, "volume_Å3_per_atom": 21.41, "magnetic_order": "none", "dimensions_of_bonding": 3, "is_polar": false, "nearest_neighbours_Å": {"Mg–Ge": 2.75, "Mg–Si": 2.75}, "neighbours": {"Mg1": "2 Si at 2.75 Å, 2 Ge at 2.76 Å and 6 Mg (5 at 3.17 and 1 at 3.19 Å)", "Mg2": "1 Si at 2.75 Å, 3 Ge (2 at 2.75 and 1 at 2.76 Å) and 6 Mg (3 at 3.17, 1 at 3.18 and 2 at 3.19 Å)", "Ge": "8 Mg (4 at 2.75 and 4 at 2.76 Å) [cube]", "Si": "8 Mg at 2.75 Å [cube]"}, "lowest_mixture_of_other_formulas": [{"formula": "Mg4GeSi", "space_group": "P4/mmm", "share_of_atoms": 0.667, "formation_energy_eV_per_atom": -0.278, "structure_is_from": "the Materials Project"}, {"formula": "Mg2Ge", "space_group": "Fm-3m", "share_of_atoms": 0.333, "formation_energy_eV_per_atom": -0.351, "structure_is_from": "the Materials Project"}], "energy_above_that_mixture_meV_per_atom": 0}, "notes_on_the_results": {"notes": ["With a gap as narrow as this crystal's, r²SCAN can put the wrong valley lowest, as it does in Ge.", "No moments survive from a start with parallel spins.", "The band gap is indirect, from Γ to the zone-boundary point k = (0.5, 0, 0.5). The least direct gap lies at a point near k = (0, 0, 0.93). Here k is in the reciprocal axes of the conventional cell.", "In r²SCAN, a gap as narrow as this crystal's is often half the real one, or less."]}, "run_times": {"relaxation_and_ground_state": ["The learned potential PET-MAD, first guess at the structure, which DFT may not use (9 atoms): 24 s on 4 vCPUs (Intel Xeon).", "r²SCAN single point, 2 runs (9 atoms): 7 s (48 k-points, spin-polarised) and 15 s (192 k-points) on 4 vCPUs.", "r²SCAN relaxation (9 atoms, 120 k-points, 4 steps): 7 s on 4 vCPUs (AMD EPYC 9R45).", "r²SCAN single point with band energies, 4 runs (9 atoms, 135 k-points): from 5 s (bands at 5 k-points) to 24 s (bands at 120 k-points) on 4 vCPUs (Intel Xeon), summing to 47 s.", "Together these used 6.7 vCPU-minutes."]}}